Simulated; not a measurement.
{"formula": "NaReO4", "space_group": "I4_1/a", "property": "surface energy and band edges", "of": {"face": "(1 0 1)", "termination": "Na, with O at 0.15 Å beneath it as cut"}, "method": {"name": "r²SCAN on a slab, with HSE06 for the band edges that are marked so", "program": "dft", "known_error": "In our tests on ten faces, ionisation energies were on average 0.4 eV off in HSE06 and 0.8 in r²SCAN, and up to 1.1 and 1.7 too low (MgO), and seven faces' affinities 0.3 and 0.4 eV off on average, and up to 0.9 and 1.2; the surface energy is untested."}, "notes": ["The cut breaks 17.6 Na–O (2.50 to 2.61 Å) bonds per nm², for the two new faces together.", "The slab is bare and stoichiometric. A learned potential (PET-OMat) chose its cut and starting positions, from which r²SCAN relaxed it, with its middle held. A reconstruction may have been missed.", "The values leave out spin–orbit coupling.", "The remaining notes are on the crystal's structure and ground state.", "The gap in r²SCAN is typically 20 to 30% too narrow, by our tests."], "structure": {"origin_choice": 2, "cell": {"a": 5.345, "c": 11.575}, "sites": [["Na", "4a", 0, 0.25, 0.125], ["Re", "4b", 0, 0.25, 0.625], ["O", "16f", 0.1351, 0.0188, 0.7094]], "relaxed_in": "r²SCAN", "starting_structure": "a calculated one from the Materials Project", "slab": {"atoms": 60, "thickness_A": 24.3, "surface_cell": {"a": 5.34, "b": 6.91, "gamma": 112.7}}}, "values": {"surface_energy_J_per_m2": 0.23, "ionisation_energy_eV": 7.42, "electron_affinity_eV": 3.35, "ionisation_energy_hse06_eV": 8.2, "electron_affinity_hse06_eV": 3.06, "gap_at_face_eV": 4.07, "tensile_surface_stress_averaged_over_directions_N_per_m": 0.0, "outer_atoms_move_out_from_slab_middle_A": {"Na": -0.37}}, "ground_state": {"method": "r²SCAN", "program": "dft", "energy_above_hull_meV_per_atom": 0, "magnetic_order": "none"}, "notes_on_the_results": {"notes": ["Another cut of this face gives 0.31 J/m²."]}, "run_times": {"this_property": ["The learned potential PET-OMat, first guess at the structure, which DFT may not use (12 atoms): 7 s on 4 vCPUs (AMD EPYC).", "The learned potential PET-OMat, screening and relaxations of candidate slabs, 4 runs (at most 128 atoms): from 68 s (1 face) to 8.7 min (14 faces) on 16 vCPUs, summing to 14 min.", "r²SCAN relaxation in a fixed cell, 8 runs (9 k-points, cell with vacuum): from 8 s (24 atoms, 5 steps) to 45 s (72 atoms, 5 steps) on 16 vCPUs (Intel Xeon), summing to 3.0 min.", "r²SCAN single point, 8 runs (cell with vacuum): from 8 s (36 atoms, 16 k-points) to 23 s (72 atoms, 9 k-points) on 16 vCPUs, summing to 2.2 min.", "r²SCAN single point, 7 runs: from 7 s (12 atoms, 80 k-points) to 29 s (36 atoms, 6 k-points, cell with vacuum) on 4 vCPUs, summing to 2.2 min.", "r²SCAN single point with band energies, 4 runs (cell with vacuum): from 26 s (36 atoms, 16 k-points, bands at 38 k-points) to 58 s (72 atoms, 9 k-points, bands at 20 k-points) on 16 vCPUs, summing to 2.8 min.", "r²SCAN single point with band energies, 2 runs (12 atoms, bands at 1 k-point): 6 s (32 k-points) and 7 s (4×4×4 k-mesh) on 4 vCPUs (Intel Xeon).", "HSE06 single point, 5 runs: from 8 s (12 atoms, 32 k-points) to 44 s (36 atoms, 6 k-points, cell with vacuum) on 16 vCPUs, summing to 2.2 min.", "Together these used 6.6 vCPU-hours.", "These runs were for 4 cuts of its faces together."]}}